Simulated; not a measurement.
{"formula": "LaNi2In5", "space_group": "Immm", "property": "plasma frequency and Fermi velocity", "method": {"name": "r²SCAN", "program": "The DFT code and BoltzTraP2 26.3.1", "known_error": "In our tests on 28 metals, its plasma frequencies missed the measured ones by 13% in the median and were mostly too high, most of all in the magnets Fe and FeSn, at 1.7 and 2.6 times the measured."}, "notes": ["BoltzTraP2 interpolated the bands from 524 irreducible k-points. The sums over the Fermi surface are at 300 K, without spin–orbit coupling. The plasma frequency is Drude's, unscreened. All electrons are taken to have one mean free path λ, which isn't calculated. Correlations that make electrons heavier are left out."], "values": {"plasma_frequency_eV": 4.49, "rms_fermi_velocity_1e5_m_per_s": 6.95, "resistivity_times_mean_free_path_1e-16_ohm_m2": 17.8, "lowest_plasma_frequency_eV": 3.88, "highest_plasma_frequency_eV": 4.78, "resistivity_times_mean_free_path_along_best_axis_1e-16_ohm_m2": 15.8, "resistivity_times_mean_free_path_along_worst_axis_1e-16_ohm_m2": 22.1}, "structure": {"cell": {"a": 4.319, "b": 7.638, "c": 10.42}, "sites": [["La", "2a", 0, 0, 0], ["Ni", "4j", 0.5, 0, 0.2595], ["In", "2d", 0.5, 0, 0.5], ["In", "8l", 0, 0.1966, 0.3432]], "relaxed_in": "r²SCAN", "starting_structure": "a calculated one from the Open Quantum Materials Database"}, "ground_state": {"method": "r²SCAN", "program": "dft", "energy_above_hull_meV_per_atom": 41, "magnetic_order": "none"}, "notes_on_the_results": {"notes": ["The plasma frequency is 4.78 eV along a, 4.75 along c and 3.88 along b, with a root mean square of 4.49. On their own k-mesh, these sums have 0.34 states per eV and atom at the Fermi level.", "The resistivity times λ is 15.8 × 10⁻¹⁶ Ω m² along a, 16.7 along c and 22.1 along b, with a harmonic mean of 17.8."]}, "run_times": {"this_property": ["r²SCAN single point with band energies (8 atoms, 288 k-points, bands at 78 k-points): 23 s on 4 vCPUs (AMD EPYC).", "r²SCAN single point with band energies, 4 runs (8 atoms, 288 k-points): from 11 s (bands at 200 k-points) to 25 s (bands at 524 k-points) on 16 vCPUs (AMD EPYC), summing to 67 s.", "BoltzTraP2, band interpolation and Boltzmann transport, 3 runs (8 atoms, 5 bands): from 6 s (200 irreducible k-points) to 10 s (524 irreducible k-points) on 4 vCPUs (AMD EPYC), summing to 24 s.", "Together these used 21 vCPU-minutes."]}}